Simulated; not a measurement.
{"formula": "Ga2SiSe", "space_group": "I-42d", "property": "spin–orbit splittings at the band edges", "method": {"name": "r²SCAN with spin–orbit coupling", "program": "dft", "known_error": "In our tests on 11 semiconductors with no atom heavier than tellurium, r²SCAN's split-off energies were typically 5% under the measured ones (in Carrier and Wei, arXiv:cond-mat/0403409), while its gaps are usually too narrow, and its spin splittings have had only one test against measurement (Sakano et al., arXiv:1205.3005)."}, "notes": ["The bands, and so the gap, were made self-consistent with spin–orbit coupling, with no atom moved.", "Coordinates of k are in the reciprocal axes of the conventional cell.", "The remaining notes are on the crystal's structure and ground state.", "The gap in r²SCAN is typically 20 to 30% too narrow, by our tests."], "values": {"r²SCAN_gap_without_the_coupling_eV": 1.39, "r²SCAN_gap_with_the_coupling_eV": 1.3, "valence_top_at": "Γ", "conduction_bottom_at": "near k = (0.49, 0.49, 0)", "valence_split_off_energy_eV": 0.19, "valence_spin_splitting_meV": 0, "valence_spin_splitting_coefficient_α_eV_Å": "under 0.05", "conduction_spin_splitting_meV": 18}, "structure": {"cell": {"a": 5.679, "c": 11.481}, "sites": [["Ga", "8d", 0.2233, 0.25, 0.125], ["Si", "4a", 0, 0, 0], ["Se", "4b", 0, 0, 0.5]], "relaxed_in": "r²SCAN", "starting_structure": "a calculated one from the Alexandria database"}, "ground_state": {"method": "r²SCAN", "program": "dft", "energy_above_hull_meV_per_atom": 37, "magnetic_order": "none"}, "notes_on_the_results": {"notes": ["Without the coupling, the valence edge at Γ has three levels within 41 meV. With it, the second pair of levels there lies 36 meV lower than the first, and the third 209 meV lower. That fits one threefold level which the crystal field has split, with a split-off energy of 188 meV, though the levels' orbitals weren't examined.", "Without the coupling, the conduction edge isn't a threefold level that lies clear of the other bands, so it gets no split-off energy.", "Spins at the valence edge: the band's two branches lie within 1 meV of each other. Near Γ they have no splitting that is linear in k, or one with a coefficient under 0.05 eV Å.", "Spins at the conduction edge: the band's two branches lie 18 meV apart. The edge lies 0.016 Å⁻¹ from the zone-boundary point k = (0.5, 0.5, 0), where time reversal makes them meet, and 7.2 meV lower than the band there. At that point another level lies only 19 meV away, so no one linear coefficient describes it. In the directions that were tried, a step of 0.004 Å⁻¹ parts the two levels nearest the gap as an α of up to 0.89 eV Å would, which doesn't count."]}, "run_times": {"this_property": ["r²SCAN+SOC single point with band energies (8 atoms, 75 k-points, with a search for the band edges over many further k-points): 17 s on 16 vCPUs (AMD EPYC)."]}}